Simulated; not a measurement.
{"fragment": "Si2H6", "formula": "Si2H6", "face": "C54-TiSi₂(111)", "about": "Part of a network of reactions for the thermal atomic layer deposition of TiSi2 on itself. The slab was cut from the crystal at rev-vdW-DF2's lattice (a = 4.805, b = 8.267, c = 8.541 Å), and is 6.9 Å thick, with its lowest 42% of atoms held and Si outermost. In rev-vdW-DF2 it had the lowest surface energy of 26 endings of 9 low-index faces that aren't polar, each in its smallest cell, at chemical potentials midway between those of the film's equilibria with its two neighbouring solids. In rev-vdW-DF2's tests of this slab with Cl, CO and an adatom, a finer k-mesh than the energies' moved an energy of adsorption by up to 0.01 eV (1.1%), a wider cell (where the site was the same) by 0.006 eV (0.5%), and more held layers by 0.04 eV (3.5%), where the percentages are of those energies' mean size. The film is taken to be this form of the crystal, though it may grow in another, or be amorphous.", "method": "Plane-wave PAW DFT. rev-vdW-DF2 made the structures and vibrations, from starts that learned potentials proposed, and r²SCAN+rVV10, optB88-vdW and RPBE are single points on those structures. optB88-vdW is close kin to rev-vdW-DF2, so their agreement shows little, and RPBE has no dispersion, so it binds large fragments too weakly. A star marks what is adsorbed. Each fragment is alone in its cell on a clean face, where a film that grows is crowded and rough. Energies are electronic, with no zero-point energy unless they say so. The slab is Ti24Si48, with its lowest 30 atoms held, in a cell of 1.36 nm² by 25 Å, with a dipole correction. Its k-mesh is 2×2 shifted for structures and 3×3 for energies, which are extrapolated from a Gaussian smearing of 0.2 eV. Each energy had a search for lower electronic states. rev-vdW-DF2's also tested for a magnet, and the other methods have spin only where it found one. Free molecules and solids were relaxed in rev-vdW-DF2 too, in cells and meshes of their own, and each method has one cutoff for them and the slab. Atoms count as bonded within 1.22 times the sum of their covalent radii plus 0.1 Å, and hollows of different stacking aren't told apart. Wavenumbers are with the slab held still, so by the reduced mass the stretch of a bond to one of its atoms is too low, by up to about half where that atom is much the lighter.", "search": "The learned potential PET-MAD relaxed 40 starts, which were made by bringing the free molecule down onto the face, and as that could put its centre on the slab, 24 more that were docked. It then tried 16 changes to the lowest. Another learned potential relaxed 96 more starts. DFT relaxed 5 of the proposed structures.", "known_errors": ["Against 9 binding energies of H, O and small molecules on Ru, Rh and Ir, derived from measurements, the mean absolute error was 0.33 eV (29% of the mean size) in rev-vdW-DF2, 0.49 (43%) in r²SCAN+rVV10, 0.33 (29%) in optB88-vdW and 0.29 (25%) in RPBE. In rev-vdW-DF2, all of them were too strong. RPBE's error is mostly that of NH₃ and two alkanes, which it binds too weakly or not at all. In rev-vdW-DF2, 7 differences between them of over 0.2 eV (0.61 on average) were 25% off, and 100% had the right sign. So rev-vdW-DF2 missed our pass mark (0.2 eV and 25%, with differences under 50% off and 85% right in sign). Trends between faces are barely tested. No measured case had a halogen, a precursor or a large ligand, or was on Mo or a compound.", "A random 75 early fragments were searched again, about three times as hard and from another seed. In rev-vdW-DF2 that found a state over 0.1 eV lower (3% of a mean formation energy) in 6 of them, by at most 0.8 eV. The larger ones among them had had about 50 to 65 starts on PET-MAD, where later ones have 112."], "adsorption_energy_eV": {"reaction": "Si2H6(g) → Si2H6*", "rev-vdW-DF2": -0.58, "r²SCAN+rVV10": -0.6, "optB88-vdW": -0.52, "RPBE": 0.21, "range": "0.81 eV, 170% of their mean size (0.08 eV without RPBE)", "signs": "differ, but only by RPBE's"}, "formation_energy_eV": {"reaction": "2 SiH4(g) → Si2H6* + H2(g)", "rev-vdW-DF2": -0.47, "r²SCAN+rVV10": -0.48, "optB88-vdW": -0.39, "RPBE": 0.33, "range": "0.81 eV, 194% of their mean size (0.09 eV without RPBE)", "signs": "differ, but only by RPBE's"}, "desorption": {"about": "Whole, by detailed balance with an ideal gas, assuming that every collision sticks with no barrier, on 15 sites a nm². It may react sooner. The adsorbate's atoms vibrate harmonically on a rigid slab, with imaginary modes and those under 50 cm⁻¹ raised to that, which understates the entropy of what is loosely bound.", "°C": [200, 300, 400], "rev-vdW-DF2_zero_point_change_on_adsorbing_eV": -0.02, "free_energy_of_adsorption_at_10_Pa_eV": {"rev-vdW-DF2": [0.57, 0.81, 1.05], "r²SCAN+rVV10": [0.55, 0.78, 1.02], "optB88-vdW": [0.63, 0.87, 1.1]}, "log10_rate_constant_per_s": {"rev-vdW-DF2": [10.1, 11.1, 11.8], "r²SCAN+rVV10": [9.8, 10.9, 11.6], "optB88-vdW": [10.7, 11.6, 12.2], "range": [0.9, 0.7, 0.6]}, "unbound_at_this_structure_or_too_weakly_bound_for_a_rate_in": ["RPBE"]}, "in_rev-vdW-DF2": {"bonded": "Si to 1 Si and 1 Ti; H to 1 Si and 1 Ti", "bonds_to_the_slab_Å": {"Si1–Ti(s)": [2.79], "Si1–Si(s)": [2.91], "H3–Si(s)": [1.81], "H3–Ti(s)": [1.85]}, "own_bonds_Å": {"Si1–H2": 1.51, "Si1–H3": 1.81, "Si1–H4": 1.51, "Si1–Si5": 2.36, "Si5–H6": 1.5, "Si5–H7": 1.5, "Si5–H8": 1.5}, "bader_charge_e": -0.43, "bader_charges_e": {"Si1": 1.36, "H2": -0.64, "H3": -0.51, "H4": -0.64, "Si5": 1.94, "H6": -0.64, "H7": -0.66, "H8": -0.65}, "work_function_eV": {"clean": 4.68, "with_it": 4.73}, "d_band_centre_of_the_bonded_atoms_when_clean_eV": 1.13, "largest_move_of_a_slab_atom_Å": 0.12, "wavenumbers_cm-1": "51 60 97 100 158 177 339 402 448 481 558 666 697 772 841 883 901 908 1391 2031 2067 2124 2139 2140", "poses_and_their_eV_above_it_on_the_structures_mesh": [["Si to 1 Si and 1 Ti; H to 1 Si and 1 Ti", 0.0], ["no bond to the slab", 0.23]], "structure_Å": "Si1 0.00 0.00 1.87; H2 1.21 0.66 2.51; H3 1.09 -0.47 0.51; H4 -0.03 -1.39 2.46; Si5 -1.81 1.19 2.79; H6 -1.81 1.01 4.27; H7 -3.12 0.71 2.24; H8 -1.68 2.65 2.48; Ti(s) 0.10 0.18 -0.91; Si(s) -1.59 -1.51 -0.04; Si(s) 2.05 -1.36 -0.75"}, "doubts": ["Some of these results are doubtful; see the notes after them."], "notes_on_the_results": {"doubts": ["In DFT 2 of its 5 starts didn't stay whole, and the lowest of those became SiH3SiH2* + H*, so this minimum may be a high and short-lived one, whose energy is no guide to how strongly the face binds it."]}, "run_times": ["a search for a fragment's poses with the learned potential PET-MAD (80 atoms): 400 s on 16 vCPUs (AMD EPYC).", "relaxations with a learned potential, and not DFT (80 atoms): 10 s on one shared H100.", "rev-vdW-DF2 relaxation of a slab, 6 runs (72 to 80 atoms): 25 to 378 s each on 16 vCPUs (AMD EPYC).", "rev-vdW-DF2 single point on a slab, with a search for lower electronic states, 3 runs (72 to 80 atoms): 14 to 317 s each on 16 vCPUs (AMD EPYC).", "r²SCAN+rVV10 single point on a slab, with a search for lower electronic states, 2 runs (72 to 80 atoms): 85 to 146 s each on 16 vCPUs (AMD EPYC).", "optB88-vdW single point on a slab, with a search for lower electronic states, 2 runs (72 to 80 atoms): 27 to 47 s each on 16 vCPUs (AMD EPYC).", "RPBE single point on a slab, with a search for lower electronic states, 2 runs (72 to 80 atoms): 19 to 46 s each on 16 vCPUs (AMD EPYC).", "rev-vdW-DF2 force constants of an adsorbate by finite differences in the DFT code, 2 runs (80 atoms): 293 to 369 s each on 16 vCPUs (AMD EPYC)."]}